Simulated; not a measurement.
{"formula": "BaCaAg", "space_group": "P2_1/c", "property": "surface energy and work function", "of": {"face": "(1 0 0)", "termination": "Ca, with Ag at 1.91 Å beneath it as cut"}, "method": {"name": "r²SCAN on a slab", "program": "dft", "known_error": "In our r²SCAN tests, work functions were 0.2 eV too low on average and up to 0.7 (37 faces of 16 crystals), and five elements' mean surface energies within 21% of measurement; compounds' are untested."}, "notes": ["The slab was started in the crystal's magnetic order, and no other was tried at the face.", "The surface stress is rough: in our test on one face of a metal, it went from 0.8 to 1.9 N/m with the mesh and the thickness.", "The cut breaks 13.6 Ba–Ca (4.09 to 4.25 Å), 10.2 Ca–Ca (3.77 to 3.89 Å) and 6.8 Ca–Ag (3.55 Å) bonds per nm², for the two new faces together.", "The slab is bare and stoichiometric. A learned potential (PET-OMat) chose its cut and starting positions, from which r²SCAN relaxed it. A reconstruction may have been missed, and no other thickness was tried."], "caution": "The crystal's structure or ground state is in some doubt; see the notes after the results.", "structure": {"cell": {"a": 8.197, "b": 6.869, "c": 8.582, "beta": 108.82}, "sites": [["Ba", "4e", 0.1428, 0.1231, 0.3614], ["Ca", "4e", 0.4231, 0.6497, 0.3061], ["Ag", "4e", 0.1774, 0.5954, 0.5197]], "relaxed_in": "r²SCAN", "starting_structure": "a calculated one from the Alexandria database", "slab": {"atoms": 24, "thickness_A": 15.5, "surface_cell": {"a": 6.87, "b": 8.58, "gamma": 90.0}}}, "values": {"surface_energy_J_per_m2": 0.5, "work_function_eV": 2.78, "tensile_surface_stress_averaged_over_directions_N_per_m": 0.4, "outer_atoms_move_out_from_slab_middle_A": {"Ca": -0.09}}, "ground_state": {"method": "r²SCAN", "program": "dft", "energy_above_hull_meV_per_atom": 32, "magnetic_order": "none"}, "notes_on_the_results": {"notes": ["Another cut of this face gives 0.42 J/m².", "The remaining notes are on the crystal's structure and ground state.", "No moments are counted, by the atomic spheres and the net moment, but the run that gives the ground state's energy is spin-polarised, which the real crystal may not be. Its spin density's absolute value adds up to 0.17 μB per atom. Other results here may be for a state without spin."]}, "run_times": {"this_property": ["The learned potential PET-OMat, first guess at the structure, which DFT may not use (12 atoms): 15 s on 4 vCPUs (AMD EPYC).", "The learned potential PET-OMat, screening and relaxations of candidate slabs, 3 runs (at most 96 atoms): from 27 s (1 face) to 4.0 min (16 faces) on 16 vCPUs, summing to 5.2 min.", "r²SCAN relaxation in a fixed cell, 5 runs (24 atoms, spin-polarised, cell with vacuum): from 4.7 min (30 k-points, 4 steps) to 17 min (25 k-points, 4 steps) on 16 vCPUs (Intel Xeon), summing to 63 min.", "r²SCAN single point, 8 runs (spin-polarised): from 2.3 min (12 atoms, 448 k-points) to 12 min (24 atoms, 49 k-points, cell with vacuum) on 16 vCPUs, summing to 44 min.", "Together these used 30 vCPU-hours.", "These runs were for 5 cuts of its faces together."]}}